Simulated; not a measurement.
{"formula": "Ra2Fe2O5", "space_group": "P4/mmm", "property": "magnetic ground state among collinear orders", "method": {"name": "r²SCAN+U (U = 2.5 eV on Fe)", "program": "dft", "known_error": "On oxides and halides with a U in our tests, it told rightly whether a magnet has a net moment or is an antiferromagnet in 158 of 184, missed measured ordered moments by 0.3 μB on average, and gave an order to 10 of 11 that really have none."}, "notes": ["The moments are spins alone, and a site's is that within a sphere whose radius is about 0.4 of its atom's shortest bond.", "The values with spin–orbit coupling rest on a further run, with no atom moved and the spins started along c. All the others leave it out.", "Nearly all the compounds of Ra from which the hull is built are copies of like elements' compounds, so a missing competing phase is likelier than usual.", "In our tests on oxides, the gap in r²SCAN with a U missed measured ones by 0.5 eV on average, and was about as often too wide as too narrow."], "caution": "Some of these results are doubtful; see the notes after them.", "values": {"magnetic_order": "antiferromagnetic", "kind_of_order_is_decided_in_this_method": true, "net_moment_μB_per_formula_unit": 0.0, "site_moments_μB": {"Fe": [3.74, -3.74]}, "with_spin_orbit": {"sizes_of_spin_moments_μB": {"Fe": 3.73}}, "without_it_on_the_same_k_points": {"sizes_of_spin_moments_μB": {"Fe": 3.74}}, "list_of_orders": [{"order": "the ground state's order (spins opposed in all of the Fe–Fe pairs at 3.84 Å, all at 4.04 Å and all at 4.57 Å)", "energy_meV_per_magnetic_atom": -265}, {"order": "spins opposed in all of the Fe–Fe pairs at 3.84 Å, all at 4.04 Å and none at 4.57 Å", "energy_meV_per_magnetic_atom": -265}, {"order": "spins opposed in all of the Fe–Fe pairs at 3.84 Å, half at 4.04 Å and all at 4.57 Å", "energy_meV_per_magnetic_atom": -196}, {"order": "spins opposed in all of the Fe–Fe pairs at 3.84 Å, half at 4.04 Å and none at 4.57 Å", "energy_meV_per_magnetic_atom": -194}, {"order": "parallel spins", "energy_meV_per_magnetic_atom": 0}]}, "structure": {"cell": {"a": 4.027, "c": 8.379}, "sites": [["Ra", "1a", 0, 0, 0], ["Ra", "1b", 0, 0, 0.5], ["Fe", "2h", 0.5, 0.5, 0.2271], ["O", "1c", 0.5, 0.5, 0], ["O", "4i", 0, 0.5, 0.2661]], "relaxed_in": "r²SCAN+U (U = 2.5 eV on Fe)", "starting_structure": "a guess, made by putting other elements into another crystal's structure, with its cell estimated from like compounds, by learned potentials and a fit to DFT's volumes"}, "ground_state": {"method": "r²SCAN+U", "program": "dft", "energy_above_hull_meV_per_atom": 45}, "notes_on_the_results": {"notes": ["By their coarse meshes of k-points, the list's energies can be several meV off.", "Another structure of this formula, one built by analogy with a form of Ba₂Fe₂O₅, in space group Imma, lies 31 meV per atom below the crystal.", "Spins are opposed in all of the Fe–Fe pairs at 3.81 Å and in all at 4.03 Å. The spins form alternating (112) layers, 2.4 Å apart. The pairs that O bridges at over 140° are Fe–O–Fe at 3.81 Å (180°) and 4.03 Å (162°), all opposed.", "This is the lowest state found from 13 collinear starts. The list's distances and energies, per Fe, are from rougher runs with fewer k-points, on the structure relaxed from parallel spins. With the two compared states relaxed and with the full k-points, this state lies 270 meV per Fe below parallel spins. The list leaves out further states, from −185 up. In the list, the state at 0 is a metal."]}}